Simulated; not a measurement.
{"formula": "AuTeSe", "space_group": "P2/c", "property": "orbital make-up of the electronic states", "method": {"name": "r²SCAN+rVV10, with Löwdin's projections of the states", "program": "our DFT code", "known_error": "In our tests on 61 crystals, our DFT code and VASP agreed within 0.05 eV on a centre and 1 point on a share nine times in ten, but another choice of orbitals often changes a share by 10 to 60% of itself, and typically moves a centre by 0.1 eV, or by 0.3 for an early metal's d and 0.7 for a metal's p."}, "notes": ["Our DFT code projects the states on free atoms' orbitals, made orthogonal by Löwdin's method, and our own script averages over energy, so counts and shares are approximate.", "A shell's centre is the mean energy of the middle 80% of its filled states, over all its element's atoms, and its marks are the means around their 10% and 90% points. Its count includes its share of the bonds, so a formally empty shell has one too.", "Energies are from the Fermi level, and states are counted down to −12 eV, or −17 for Te 5s, Te 5p and Se 4p. A shell may have gaps between its marks, so its centre is a mean and needn't be a level. Weight in a distant band can pull a mark far out, and the centre too.", "Densities of states are of both spins, and are converged to about 5%, except beside narrow peaks and in dips. Those at the Fermi level are averaged over about 0.1 eV, so beside a steep edge they take in its tail.", "The rest of the states lies in shells that aren't named, such as most elements' outer s, or in no orbital, as between the atoms. Most metals' empty p shells aren't projected on, so their neighbours' counts and shares take in part of that weight.", "These states are calculated without spin–orbit coupling, which would split Au 5d, Se 4p and Te 5p."], "structure": {"cell": {"a": 8.505, "b": 4.323, "c": 9.809, "beta": 124.49}, "sites": [["Au", "2a", 0, 0, 0], ["Au", "2f", 0.5, 0.4622, 0.25], ["Te", "4g", 0.3117, 0.0352, 0.8109], ["Se", "4g", 0.1918, 0.3969, 0.9612]], "relaxed_in": "r²SCAN+rVV10", "starting_structure": "a calculated one, made by putting other elements into a structure from the Materials Project or the Crystallography Open Database and relaxing it with the learned potential PET-OMat"}, "values": {"filled_shells": {"Au 5d": {"electrons_per_atom": 9.5, "centre_eV": -4.66, "lower_mark_eV": -6.1, "upper_mark_eV": -2.9}, "Te 5s": {"electrons_per_atom": 1.9, "centre_eV": -11.36, "lower_mark_eV": -13.3, "upper_mark_eV": -5.7}, "Te 5p": {"electrons_per_atom": 4.1, "centre_eV": -3.32, "lower_mark_eV": -6.5, "upper_mark_eV": -0.6}, "Se 4p": {"electrons_per_atom": 4.4, "centre_eV": -3.72, "lower_mark_eV": -6.5, "upper_mark_eV": -1.1}}, "states_at_the_fermi_level_per_eV_per_atom": 0.2, "mean_states_per_eV_per_atom_in_ranges_from_the_fermi_level": {"−1.5 to 0 eV": 0.5, "−0.3 to 0 eV": 0.42, "0 to 0.3 eV": 0.18, "0 to 1.5 eV": 0.37}, "shares_at_the_fermi_level_percent": {"Te 5p": 43, "Se 4p": 32, "Au 5d": 15, "Te 5s": 3, "the rest": 7}, "states_at_the_fermi_level_per_eV_per_atom_of_its_element": {"Au 5d": 0.092, "Te 5s": 0.018, "Te 5p": 0.26, "Se 4p": 0.2}}, "ground_state": {"method": "r²SCAN+rVV10", "program": "our DFT code", "energy_above_hull_meV_per_atom": 41, "magnetic_order": "none"}, "notes_on_the_results": {"notes": ["Within 1.5 eV of the Fermi level the density of states, per eV and atom and averaged over about 0.1 eV, is highest (0.60) at +1.35 eV. Within 1.5 eV of the Fermi level it is lowest (0.15) at +0.10 eV."]}, "run_times": {"this_property": ["Our DFT code, r²SCAN+rVV10 single point with density of states (12 atoms, 200 k-points, 1,080-point k-mesh for the density of states): 55 s on 16 vCPUs (AMD EPYC)."]}}